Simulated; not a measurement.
{"formula": "Sn3Te2Se", "space_group": "Immm", "property": "electric field gradients and quadrupole couplings", "method": {"name": "r²SCAN+rVV10", "program": "dft", "known_error": "These runs use's own PAW data, which differ from the ground state's."}, "notes": ["The gradients are for atoms at rest. Vzz is the tensor's principal value of largest size. A site's number counts its element's sites in the structure's order.", "Spin–orbit coupling is left out, which can move the gradients at and beside Sn and Te. In our tests it moved some heavy elements' by next to nothing, and Bi's in Bi₂Se₃ by over half.", "The remaining notes are on the crystal's structure and ground state.", "The ground state's two gaps alone don't show whether spin–orbit coupling has inverted the bands."], "caution": "Some of these results are doubtful; see the notes after them.", "values": {"sites": {"Sn1": {"Vzz_1e21_V_per_m2": 9.19, "asymmetry": 0.03}, "Sn2": {"Vzz_1e21_V_per_m2": -3.48, "asymmetry": 0.07}, "Te": {"Vzz_1e21_V_per_m2": -2.33, "asymmetry": 0.46}, "Se": {"Vzz_1e21_V_per_m2": 3.38, "asymmetry": 0.34, "Vzz_axis": "along a"}}}, "structure": {"cell": {"a": 4.396, "b": 6.24, "c": 13.161}, "sites": [["Sn", "2a", 0, 0, 0], ["Sn", "4i", 0, 0, 0.3438], ["Te", "4j", 0.5, 0, 0.1712], ["Se", "2d", 0.5, 0, 0.5]], "relaxed_in": "r²SCAN+rVV10", "starting_structure": "a calculated one from the Alexandria database"}, "ground_state": {"method": "r²SCAN+rVV10", "program": "dft", "energy_above_hull_meV_per_atom": 29, "magnetic_order": "none"}, "notes_on_the_results": {"notes": ["By Löwdin's projections in the DFT code, Se's p orbital along the axis of Vzz holds 1.46 electrons, and the two across it 1.51 each on average. These counts move charge from anions to cations, so they compare only between sites with like neighbours, and to about 0.03 electron. In our tests an imbalance of under 0.2 electron followed the gradient poorly.", "At Sn1, Sn2 and Te, a coarser mesh of k-points may change the gradient by up to a quarter, or by 0.04 × 10²¹ V/m² where it is small.", "The remaining notes are on the crystal's structure and ground state.", "Another structure of this formula, one from the Materials Project in space group P-3m1, lies 9 meV per atom below the crystal.", "The ground state's bands, in r²SCAN+rVV10, touch or overlap only slightly, and that functional can close a real gap."]}, "run_times": {"this_property": ["r²SCAN+rVV10 single point with electric field gradients (6 atoms, 2,560 k-points): 87 s on 4 vCPUs (Intel Xeon).", "r²SCAN+rVV10 single point with electric field gradients on a coarser k-mesh as a check (6 atoms, 1,080 k-points): 34 s on 4 vCPUs (Intel Xeon).", "r²SCAN+rVV10 single point (6 atoms, 192 k-points): 22 s on 4 vCPUs (Intel Xeon).", "Together these used 9.5 vCPU-minutes."]}}